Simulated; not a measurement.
{"formula": "HgNiF2", "space_group": "Fdd2", "property": "effective masses", "method": {"name": "r²SCAN+U without spin–orbit coupling or phonons, as the bare bands' conductivity masses, averaged over each edge's carriers at 300 K", "program": "The DFT code and BoltzTraP2 26.3.1", "known_error": "We have no test on magnets, whose masses depend strongly on the functional and the U."}, "notes": ["A carrier's mass is the harmonic mean over directions.", "The distance to the next band is the least at one k-point, among the states within 0.1 eV of the edge.", "Spin–orbit coupling on its heavy atoms can change the masses markedly.", "The moments are held in their order, which a real crystal may have lost at 300 K. Another order, even of nearly the same energy, can halve or double a heavy mass.", "These masses can depend strongly on the U, and with the same U two codes differed by a quarter in one of our tests. Real carriers in such a crystal may hop as small polarons, which are left out.", "Coordinates of k are in the reciprocal axes of the conventional cell.", "The remaining notes are on the crystal's structure and ground state.", "In our tests on five chlorides and bromides, the gap in r²SCAN with a U was up to 1.5 eV too narrow. We have tested no fluoride, whose gap may be several eV too narrow.", "r²SCAN+U can choose the wrong magnetic order, or give one to a crystal that really has none.", "With a U, an order of the d orbitals can distort a crystal far more than it really does."], "structure": {"cell": {"a": 8.811, "b": 9.292, "c": 6.455}, "sites": [["Hg", "8a", 0, 0, 0], ["Ni", "8a", 0, 0, 0.4154], ["F", "16b", 0.1229, 0.3276, 0.8888]], "relaxed_in": "r²SCAN+U (U = 2.4 eV on Ni)", "starting_structure": "a calculated one from the Alexandria database"}, "values": {"electron_mass_mₑ": 1.4, "electron_masses_by_direction_mₑ": {"along c": 1.1, "along b": 1.6, "along a": 1.6}, "electron_density_of_states_mass_mₑ": 3.8, "effective_density_of_conduction_states_at_300_K_per_cm3": 1.9e+20, "conduction_bottom_at": "near k = (0.67, 0.19, 0.54)", "distance_to_the_next_conduction_band_of_its_spin_eV": 0.44, "hole_mass_mₑ": 0.39, "hole_masses_by_direction_mₑ": {"along b": 0.3, "along a": 0.34, "along c": 0.65}, "hole_density_of_states_mass_mₑ": 0.4, "effective_density_of_valence_states_at_300_K_per_cm3": 6.3e+18, "valence_top_at": "Γ", "distance_to_the_next_valence_band_of_its_spin_eV": 2.83}, "ground_state": {"method": "r²SCAN+U", "program": "dft", "energy_above_hull_meV_per_atom": 256, "magnetic_order": "antiferromagnetic"}, "notes_on_the_results": {"notes": ["The remaining notes are on the crystal's structure and ground state.", "The crystal's relaxation began in space group I-42d with 8 atoms in the primitive cell, and didn't keep that symmetry."]}, "run_times": {"this_property": ["r²SCAN+U single point with band energies, 6 runs (8 atoms, 288 k-points, spin-polarised): from 8 s (bands at 1 k-point) to 49 s (bands at 287 k-points) on 16 vCPUs, summing to 2.4 min.", "BoltzTraP2, band interpolation and Boltzmann transport (8 atoms, 6 bands, 667 irreducible k-points): 19 s on 4 vCPUs (Intel Xeon).", "Together these used 40 vCPU-minutes."]}}